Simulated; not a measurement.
{"material": "amorphous Sb₄₃Si₁₉Se₂₈Te₁₀", "nominal_atomic_percent": {"Sb": 43.0, "Se": 28.0, "Si": 19.0, "Te": 10.0}, "how_its_cells_were_made": "A learned potential (a NEP) cooled 6 melts of about 100 atoms (starting temperature 1200 K) at 0.7 K/ps, under 0.3 GPa, and another, PET-MAD, annealed them. VASP, in r²SCAN+rVV10 without spin, then relaxed each glass's atoms and volume at 0 K. The melts were cooled under a load, which was chosen to bring six trial glasses near their measured densities. So fast a quench leaves more disorder than a real glass has, and the composition may really crystallise or unmix.", "cell": "Number 2 of 6. One cell's values scatter about the glass's.", "atoms_in_the_cell": {"Sb": 44, "Se": 28, "Si": 19, "Te": 10}, "structure": {"method": "A learned potential's quench, last relaxed in r²SCAN+rVV10 by our DFT code.", "cubic_cell_side_angstrom": 14.704, "positions_angstrom": {"Sb": [[10.46, 3.28, 5.03], [9.38, 5.81, 11.64], [11.91, 8.21, 8.73], [6.44, 3.87, 2.13], [4.39, 8.5, 12.08], [7.61, 2.51, 5.04], [4.84, 14.46, 12.85], [8.55, 13.63, 13.5], [10.51, 12.22, 6.78], [4.09, 11.46, 10.05], [0.67, 7.17, 3.62], [2.75, 1.52, 11.98], [0.42, 9.89, 2.76], [6.53, 5.25, 12.18], [2.04, 3.87, 1.08], [12.48, 0.21, 0.41], [0.78, 12.52, 13.71], [12.59, 12.88, 12.56], [2.41, 0.75, 1.53], [5.52, 1.74, 0.47], [3.29, 12.67, 2.01], [5.83, 13.75, 10.15], [12.46, 10.96, 10.3], [11.32, 11.25, 14.63], [10.09, 13.49, 1.29], [2.86, 9.05, 1.15], [7.86, 5.15, 0.0], [13.72, 9.62, 0.22], [4.67, 4.68, 8.67], [1.2, 6.65, 0.85], [6.9, 2.45, 11.53], [8.86, 2.65, 9.4], [12.21, 1.12, 5.9], [12.78, 2.86, 1.77], [8.26, 11.81, 9.61], [7.95, 14.32, 5.24], [10.4, 14.41, 11.48], [3.58, 12.03, 13.97], [3.82, 4.4, 3.24], [8.17, 2.28, 14.13], [6.57, 2.6, 7.71], [0.77, 0.69, 13.84], [13.06, 12.71, 8.07], [3.95, 3.61, 13.64]], "Se": [[9.3, 14.43, 7.48], [0.14, 6.17, 8.75], [6.08, 10.87, 12.67], [1.39, 12.51, 11.11], [12.21, 7.18, 11.11], [3.11, 6.15, 11.09], [3.87, 9.2, 5.3], [12.92, 6.45, 4.33], [5.81, 7.14, 3.37], [3.75, 5.5, 6.35], [2.63, 8.55, 8.31], [14.32, 4.28, 12.13], [7.73, 10.33, 4.76], [10.28, 2.69, 2.5], [0.79, 8.77, 11.66], [9.37, 6.94, 3.45], [9.5, 9.44, 12.71], [11.25, 9.86, 3.47], [0.69, 3.06, 5.13], [7.96, 9.71, 1.32], [1.34, 13.96, 5.09], [9.39, 9.07, 8.99], [5.59, 13.67, 6.23], [7.09, 7.14, 6.62], [5.11, 7.46, 14.24], [2.76, 12.1, 7.84], [12.26, 3.72, 9.32], [14.01, 13.17, 1.94]], "Si": [[4.63, 9.1, 3.11], [8.63, 8.19, 11.01], [0.31, 10.62, 10.39], [6.38, 8.09, 10.35], [5.08, 7.23, 5.56], [1.61, 7.41, 10.01], [13.12, 2.55, 11.11], [11.53, 7.6, 2.97], [0.44, 0.07, 3.11], [2.17, 1.34, 5.61], [1.29, 10.42, 8.24], [13.41, 5.39, 10.35], [6.7, 6.33, 8.75], [8.23, 11.3, 12.21], [9.06, 9.2, 3.27], [8.8, 5.26, 9.18], [5.15, 0.4, 7.97], [6.47, 10.61, 2.83], [13.81, 1.78, 3.95]], "Te": [[10.49, 5.94, 7.41], [11.61, 13.46, 4.51], [4.3, 1.78, 4.32], [6.22, 10.06, 8.62], [2.71, 1.22, 8.09], [11.19, 2.12, 12.74], [14.24, 0.53, 10.42], [14.15, 10.53, 6.52], [12.04, 7.33, 0.54], [6.09, 13.05, 2.28]]}}, "density": {"method": "The volume that VASP's r²SCAN+rVV10 gave after the learned potential's quench.", "known_error": "It was about 4% under the measured density in 32 chalcogenide glasses and films.", "g_per_cm3": 4.9}, "thermal_conductivity": {"method": "Calculated by the harmonic theory of Allen and Feldman, in r²SCAN+rVV10 without spin, by our plane-wave PAW DFT code. That relaxed the cell's atoms again at its volume, to 0.003 eV/Å, and found its force constants by perturbation theory, at 300 eV and Γ. They were interpolated to 4×4×4 wavevectors. The long-ranged forces of the Born charges are left out in this cell, where the filled and empty levels at that k-point, which may be a defect's, lie within 0.5 eV, and the levels there are smeared by 0.05 eV. A mode's diffusivity sums its couplings to the others by the heat flux, and we gave that sum's delta function a Gaussian's standard deviation of 0.39 meV, which is four spacings of the lower half of the modes. The modes have Bose–Einstein statistics, and the structure is frozen at every temperature. Anharmonicity, the long free paths of sound waves, any electrons' heat and a film's interfaces are left out.", "known_error": "It usually reads low, and it failed its check on changes. For about 35 chalcogenide glasses and films at room temperature, it gave a median of about 0.75 of the measured value, and 0.6 to 1.15 for eight in ten. Most bulk selenides read about 0.7, as did Ge₂Sb₂Te₅, the best-measured film, while one laboratory's films and two Te-rich glasses mostly read high. It followed the changes among bulk Ge–Ga–Se glasses, but among like tellurides it did worse than assuming none. Other temperatures are unchecked, and many such glasses soften or crystallise below 600 K.", "at_300_k_w_per_m_k": 0.127, "along_x_y_and_z_at_300_k_w_per_m_k": [0.151, 0.124, 0.106], "by_temperature_w_per_m_k": {"100 K": 0.118, "150 K": 0.123, "200 K": 0.125, "250 K": 0.126, "300 K": 0.127, "400 K": 0.127, "500 K": 0.128, "600 K": 0.128}}, "run_times": ["r²SCAN+rVV10 relaxation, perturbation theory and Allen–Feldman sums in our DFT code (101 atoms): 873 s on 16 vCPUs (AMD EPYC)."]}